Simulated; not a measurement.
{"formula": "La3Si2O8Cl", "space_group": "C2/c", "property": "barrier to an ion's migration", "of": {"ion": "La", "charge": 3, "mechanism": "vacancy", "path": "the easiest"}, "method": {"name": "HSE06 in a supercell, on paths from nudged elastic bands in the learned potential PET-MAD", "program": "The DFT code, with UPET 0.3.1 and ASE 3.30 for the paths", "known_error": "In our tests on 21 barriers of charged defects in insulators, nearly all of them vacancies, HSE06 missed the measured one by 0.16 eV on average and was too low in 17, where r²SCAN missed by 0.13 eV; none of those had a charge of over 2, for which supercells err more."}, "notes": ["The barrier is the least energy, above the lowest form of one isolated vacancy, at which the hops that were found join into an endless path. The energy to make the vacancy, its binding to other defects, and zero-point motion are left out.", "The supercell has 84 atoms and repeats every 8.9 Å, with the crystal's lattice held. The vacancy is made by removing La³⁺, against a uniform background charge, so no polaron goes with it. A real vacancy may take a lower charge than that. The lattice is r²SCAN's, and HSE06's own could give another barrier. The potential has no notion of charge, so its own energies may be those of another charge.", "The potential's own figures and the size corrections come from structures that the learned potential PET-MAD relaxed and DFT didn't. The potential was trained on r²SCAN, and has no notion of charge.", "Each energy has its own size correction, for the strain between the defect and its periodic copies, which the potential finds in a cell of 252 atoms. By a sum over point charges, the charge's interaction with its copies makes the barrier too high by about 1.2 eV divided by the static permittivity, which wasn't calculated.", "HSE06 samples the supercell's whole zone with one special k-point.", "The limiting hop is that of DFT's path, and needn't be the one that sets the potential's own barrier.", "An element's sites are numbered in the order in which the structure lists them.", "The search follows a limited number of forms and hops, and can miss a lower path.", "Fixed settings of the search for hops, unless a run says otherwise: BFGS relaxes the defect's forms to 0.015 eV/Å or for 150 steps, whichever comes first. Each hop is first relaxed halfway along, in up to 5 of the roomiest ways past the atoms in between. Only hops that may bear on a barrier, and a few more, get a band, by one of those ways. Another way gets one only if its middle lies below that band's top, so a lower way can be missed. A band starts with 5 to 9 images between its ends, and has springs of 1 eV/Å² and the improved tangent. FIRE moves it to 0.3 eV/Å or for 25 steps, and then, with its top image climbing and looser limits for the others, to 0.04 eV/Å or for 80 steps. A band that passes a resting place is split there. A top image that hasn't settled is then moved on its own, by BFGS. A hop is given up if its ends relax to other places, if over 0.12 eV/Å is left on its top image, or if an atom jumps over 2.2 Å between images. In a larger cell BFGS relaxes each form and saddle to 0.01 eV/Å or for 110 steps, with a saddle kept from moving along its unstable mode, or along its band if none is found. It counts as lost there if its fastest atom's distance to one of its 4 nearest neighbours changes by over 0.3 Å. Any band still running 120 minutes into the search is stopped, and so is any relaxation at 180 minutes.", "Fixed settings of the denser bands in PET-MAD: up to 12 hops that still have no saddle, and may decide the easiest path or the barrier that was asked for, get such bands from two starts, and keep the lower. Those have 7 to 35 images between their ends, whatever number the run has set, and springs of 5 eV/Å². FIRE moves them whole for up to 250 steps, and only then do their top images climb, by BFGS. They are given up 220 minutes into the search, and in this potential the search's other two limits on time are 180 minutes longer than usual.", "Fixed settings of DFT's correction of a hop: it takes up to 10 quasi-Newton steps, which start from the potential's force constants and move no atom over 0.2 Å. They end once the next is predicted to change the energy by under 0.02 eV, or 0.06 after the last that is allowed, and that change is added. A saddle whose first forces reach 0.15 eV/Å (rms) is also tested by a step off it, if any step is left. HSE06 takes its own such steps after the semilocal functional's, from that one's geometry and force constants wherever it has settled the cell.", "The remaining notes are on the crystal's structure and ground state.", "The gap in r²SCAN is typically 20 to 30% too narrow, by our tests."], "values": {"barrier_eV": 2.69, "path_crosses_the_crystal": "in the (2 0 −1) plane", "hops_calculated_in_DFT": [{"between": "La1 and La2", "length_Å": 4.77, "saddle_above_the_lowest_form_eV": 2.62}, {"between": "La2 and La2", "length_Å": 3.93, "saddle_above_the_lowest_form_eV": 2.69}, {"between": "La2 and La2", "length_Å": 5.93, "direction": "along ⟨212⟩", "saddle_above_the_lowest_form_eV": 2.72}, {"between": "La1 and La2", "length_Å": 4.53, "saddle_above_the_lowest_form_eV": 2.75}, {"between": "La1 and La2", "length_Å": 4.18, "saddle_above_the_lowest_form_eV": 2.86}, {"between": "La2 and La2", "length_Å": 4.63, "direction": "in the bc plane", "saddle_above_the_lowest_form_eV": 2.9}], "neighbours_of_the_moving_ion": {"at_the_limiting_saddle": "3 O at 2.23 to 2.26 Å, 2 more O at 2.67 Å and 3 Si at 2.99 to 3.11 Å", "nearest_other_atom_there": "O at 3.36 Å", "nearest_O_there_had_they_not_moved": "1.55 to 1.93 Å", "nearest_O_when_it_is_on_its_lattice_site": "8 at 2.47 to 2.88 Å"}, "size_correction_in_the_barrier_eV": -0.12, "by_the_learned_potential_alone": {"barrier_eV": 2.35, "energies_along_the_limiting_hop_without_size_correction_eV": [0.25, 0.47, 1.2, 2.35, 2.87, 2.45, 1.5, 0.58, 0.27], "limiting_hop_bows_by_Å": 0.3}}, "structure": {"cell": {"a": 14.547, "b": 6.53, "c": 8.855, "beta": 98.39}, "sites": [["La", "4e", 0, 0.0676, 0.25], ["La", "8f", 0.1849, 0.3963, 0.67], ["Si", "8f", 0.1583, 0.0557, 0.0265], ["O", "8f", 0.0789, 0.1209, 0.5323], ["O", "8f", 0.145, 0.2354, 0.1467], ["O", "8f", 0.1545, 0.1175, 0.8486], ["O", "8f", 0.2412, 0.4435, 0.4187], ["Cl", "4e", 0, 0.5257, 0.25]], "relaxed_in": "r²SCAN", "starting_structure": "a measured one from the Crystallography Open Database"}, "ground_state": {"method": "r²SCAN", "program": "dft", "energy_above_hull_meV_per_atom": 0, "magnetic_order": "none"}, "notes_on_the_results": {"notes": ["As the potential relaxes it, without DFT, the vacancy is lowest at La1. It is 0.31 eV higher at La2.", "For comparison, r²SCAN by the DFT code puts the limiting saddle 2.80 eV above the same form of the vacancy, with the same correction for the cell's size, where HSE06 has 2.69.", "On the vacancy as r²SCAN had relaxed it, HSE06 found forces of 0.07 eV/Å (rms), and took 1 step, which moved atoms by up to 0.04 Å. On the saddle as r²SCAN had relaxed it, HSE06 found forces of 0.08 eV/Å (rms), and took 1 step, which moved atoms by up to 0.08 Å.", "Of 12 candidate hops, the potential has a finished band for 8. With no correction for the cell's size, it has the limiting hop's top at 2.87 eV. The lowest hops that this calculation left to the potential are one from La2 to La2, of 5.76 Å along [2 0 −1], with its top at 3.81 eV; one from La1 to La2, of 6.11 Å, at 4.93 eV. Those with no finished band include one from La2 to La2, of 4.24 Å, whose roughly relaxed middle lies at 4.37 eV.", "HSE06's barrier was sought only for the easiest path. In the semilocal functional, the easiest path takes 2.72 eV, and joining hops into one network in all three directions takes 2.80 eV, by a calculation that rests partly on structures which only the potential relaxed.", "In the supercell the potential has 2.38 eV for the saddle that limits its own easiest path, and on the same structures, with no atom moved, a second potential, PET-OMat, has 2.26 eV."]}, "run_times": {"this_property": ["HSE06 single point, 15 runs: from 12 s (28 atoms, 9 k-points) to 1.7 min (83 atoms, 1 k-point, charged cell) on 16 vCPUs (AMD EPYC), summing to 13 min.", "r²SCAN single point, 20 runs: from 9 s (28 atoms, 9 k-points) to 36 s (83 atoms, 1 k-point, charged cell) on 4 vCPUs (AMD EPYC), summing to 9.2 min.", "The learned potential PET-MAD, relaxations and nudged elastic bands for a vacancy's hops, then single points of the smaller cell in PET-OMat (83 atoms, at least 8 paths, minima and saddles relaxed again with 251 atoms): 21 min on 16 vCPUs (AMD EPYC).", "The learned potential PET-MAD, finite-difference Hessian to precondition DFT's steps, 7 runs (83 atoms): 62 to 80 s each on 4 vCPUs (Intel Xeon), summing to 8.5 min.", "Together these used 10 vCPU-hours."]}}